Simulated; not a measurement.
{"material": "A free film of monoclinic (P2₁/c) ZrO2 with (-111) faces, 5 layers of cations thick, at its crystal's own lattice, with 4 × (O replaced by NH) on each face of the cell", "series": ["A free film of monoclinic (P2₁/c) ZrO2 with (-111) faces, 5 layers of cations thick, at its crystal's own lattice, with both faces ended alike. What changes is the ending.", "A free film of a compound in the phase monoclinic (P2₁/c) with (-111) faces, 5 layers of cations thick, at its crystal's own lattice, with 4 × (O replaced by NH) on each face of the cell. What changes is the compound.", "A free film of monoclinic (P2₁/c) ZrO2 with (-111) faces, 5 layers of cations thick, at its crystal's own lattice, with n × (O replaced by NH) on each face of the cell. What changes is the number n.", "A free film of ZrO2 with faces that come from the fluorite cube's {111}, 5 layers of cations thick, at its crystal's own lattice, with 4 × (O replaced by NH) on each face of the cell. What changes is the phase and its face."], "method": "Plane-wave PAW DFT in VASP 6.6.1, with static nuclei and a 600 eV cutoff, on a neutral periodic film of Zr20O32N8H8 with 14 Å of vacuum and a dipole correction. It was cut from the crystal's r²SCAN+rVV10 structure (indexed on a cell of 5.130, 5.234 and 5.291 Å at 90.0°, 99.1° and 90.0°), with a face of 6.760 × 7.328 Å at 63.6°. Energies are on a 1×2 k-mesh that is shifted off Γ. Levels are on a 2×2 one with Γ, which can miss a band's edge, and so are HSE06's energies, as differences from r²SCAN+rVV10's. One-shot HSE06 is HSE06's energy and levels on r²SCAN+rVV10's orbitals, without self-consistency. There is no vibrational energy, substrate or electrode. The learned potential PET-MAD, with an electrostatic term of ours, relaxed 788 arrangements of a face on 1 cut of the crystal, with the inside held, and then 48 whole films. It also relaxed 3 starts made from the forms that like films take at another thickness or strain, in a smaller cell or in a like compound. This film comes from such a start. With steps from PET-MAD, r²SCAN+rVV10 relaxed 7 structures, and this is the lowest that keeps the phase. The others ended +0.08, +0.16, +0.22, +0.29, +0.29 and +0.46 eV from it. No larger cell was searched, and no other phase unless this film or a like one fell into it. Every atom was free, with no symmetry. The other functionals' values are single points on that structure and on its crystal's. By our own marks, a film keeps its phase if at most a twentieth of its middle layers' bonds break, as few are new, and as vectors they lie within 0.42 Å of the crystal's on average. A bond that moves by over 1.2 Å counts as broken.", "known_errors": ["We have no measured energy for this sort of ending.", "The crystals' ionisation energies in HSE06, one-shot or self-consistent, against 9 from photoemission on oxides and GaN: 7% off on average (our mark is 10%), and 3 are too large in size; the changes between them are 71% off (mark 50%), and 24 of 27 go the right way. This missed our marks.", "A search with twice the effort, from another seed, found a lower form, by over 0.02 J/m², in 3 of 34 films with an ending or moved ions that keep their phase. The largest gain was 0.09 J/m², or 8% of their mean surface energy.", "The records give the forms so found, but a film with no such start may have missed as much.", "With hydrogen on the faces, the levels depend on which of several nearly tied arrangements is lowest. In 33 of our first 94 watered films with several forms, those within 0.1 eV of each other differed by over 0.5 eV in the vacuum's step, and by up to 1.9 eV, or 30% of an ionisation energy.", "In PBEsol, Quantum ESPRESSO's energies for each area differ from VASP's by 1.1% on average, in 82 of our bare films.", "On average over the 319 of our bare ZrO2 films that had both, one-shot HSE06 differs from self-consistent HSE06 by 0.2% in the energy for each area, +0.05 eV (+0.6%) in the ionisation energy and +0.12 eV (+2.4%) in the gap."], "thickness_at_the_crystal's_density_nm": 1.58, "r²SCAN+rVV10_phase": "Of the 50 bonds that its middle has as cut, it has broken 0, and it has made 0 new. As vectors they lie 0.06 Å from the crystal's. The coordination there is 6.7. So it keeps its phase.", "energies": {"about": "The film's energy over that of its crystal and the gases, for the area of its two faces, so it's their mean. The cell takes up 8 NH3 and gives off 8 H2O, as free molecules at 0 K.", "surface_energy_J_per_m2": {"r²SCAN+rVV10": 2.997, "r²SCAN": 2.819, "PBEsol": 2.585, "LDA": 2.801, "one-shot HSE06": 2.604, "spread_as_percent_of_the_main_value": 14}, "the_compound's_usual_phase": "monoclinic (P2₁/c)", "the_film's_energy_over_that_phase's_crystal_and_the_gases_meV_per_cation": {"r²SCAN+rVV10": 830.1, "r²SCAN": 781.0, "PBEsol": 716.1, "LDA": 775.8, "one-shot HSE06": 721.2}, "coverage": "9.01 × (O replaced by NH) per nm²", "energy_of_the_change_from_the_bare_film_eV": {"for": "each (O replaced by NH)", "r²SCAN+rVV10": 1.132, "r²SCAN": 1.163, "PBEsol": 1.041, "LDA": 1.044, "one-shot HSE06": 1.08, "methods_agree_on_the_sign": "yes"}}, "r²SCAN+rVV10_stress": {"about": "The film's stress beyond its crystal's, as the mean of its two faces. It's positive where a face would shrink, and x is along the cell's first axis.", "surface_stress_N_per_m": {"xx": 1.29, "yy": 1.83, "xy": -0.44}}, "levels_eV": {"the_top's_vacuum_over_the_bottom's": {"r²SCAN+rVV10": 0.0, "r²SCAN": 0.0, "PBEsol": 0.0, "LDA": 0.0}, "about_the_edges": "Against the vacuum beside each face. The film's own edges are its last filled and first empty levels, wherever in the film they lie. The crystal's edges are those of the bulk, placed by the mean potential at the middle layers' cations, so they leave out surface states and confinement.", "the_film's_own_edges": {"r²SCAN+rVV10": {"top": {"ionisation_energy": 4.81, "electron_affinity": 1.0}, "bottom": {"ionisation_energy": 4.81, "electron_affinity": 1.01}, "gap": 3.81}, "one-shot HSE06": {"top": {"ionisation_energy": 5.42, "electron_affinity": 0.7}, "bottom": {"ionisation_energy": 5.42, "electron_affinity": 0.7}, "gap": 4.72}}, "the_crystal's_edges": {"r²SCAN+rVV10": {"top": {"ionisation_energy": 5.04, "electron_affinity": 0.89}, "bottom": {"ionisation_energy": 5.04, "electron_affinity": 0.89}, "gap": 4.15}, "one-shot HSE06": {"top": {"ionisation_energy": 5.77, "electron_affinity": 0.46}, "bottom": {"ionisation_energy": 5.77, "electron_affinity": 0.46}, "gap": 5.31}}, "change_in_the_crystal's_ionisation_energy_from_the_bare_film_as_the_faces'_mean": {"r²SCAN+rVV10": -2.12, "one-shot HSE06": -2.12, "methods_agree_on_the_sign": "yes"}}, "r²SCAN+rVV10_structure": {"about": "Coordinations are Hoppe's effective ones, with their weighted bond lengths. An anion's charge is Bader's, with its hydrogens'. A face's anions are those down to 1.2 Å under its outer layer of cations.", "space_group_within_0.05_A": "P-1", "its_cut_leaves_two_like_faces": true, "the_crystal": {"coordination": 6.7, "bond_A": 2.143, "bader_charge_e": 2.68, "anions": ["4 O on 3 cations at 2.10 Å, -1.31 e", "4 O on 4 cations at 2.21 Å, -1.36 e"]}, "layers_of_cations_from_the_top": {"coordination": [5.9, 6.8, 6.7, 6.8, 5.9], "bond_A": [2.155, 2.154, 2.14, 2.154, 2.155], "bader_charge_e": [2.57, 2.64, 2.67, 2.64, 2.57]}, "spacings_between_them_A": [3.14, 3.171, 3.171, 3.141], "their_changes_from_the_crystal's_percent": [-0.6, 0.3, 0.3, -0.6], "each_face's_anions_and_any_foreign_ones_inside": {"top": ["2 NH on 3 cations at 2.27 Å, -1.25 e", "1 NH2 on 2 cations at 2.31 Å, -0.64 e", "3 O on 3 cations at 2.12 Å, -1.33 e", "2 O on 4 cations at 2.19 Å, -1.36 e"], "bottom": ["2 NH on 3 cations at 2.27 Å, -1.25 e", "1 NH2 on 2 cations at 2.31 Å, -0.64 e", "3 O on 3 cations at 2.12 Å, -1.33 e", "2 O on 4 cations at 2.19 Å, -1.36 e"], "inside": ["2 N on 4 cations at 2.15 Å, -1.68 e"]}, "cell_A": [[6.76, 0.0, 0.0], [3.255, 6.566, 0.0], [0.0, 0.0, 31.0]], "fractional_positions": {"H": "0.8750 0.1111 0.7746; 0.7268 0.3591 0.7714; 0.1195 0.3582 0.7699; 0.6984 0.8528 0.7668; 0.0170 0.0434 0.2332; 0.5958 0.5381 0.2301; 0.9885 0.5371 0.2286; 0.8403 0.7851 0.2254", "N": "0.7716 0.2258 0.7554; 0.1503 0.3433 0.7375; 0.6832 0.8677 0.7339; 0.4535 0.7191 0.6312; 0.2619 0.1768 0.3688; 0.0320 0.0285 0.2661; 0.5649 0.5528 0.2625; 0.9437 0.6704 0.2446", "O": "0.3942 0.5238 0.7171; 0.1180 0.8979 0.7119; 0.8028 0.5332 0.6836; 0.3475 0.0710 0.6763; 0.7177 0.1764 0.6674; 0.0903 0.6071 0.6453; 0.0074 0.2370 0.6255; 0.6985 0.8890 0.6076; 0.4186 0.2687 0.5994; 0.0967 0.9146 0.5798; 0.6626 0.4321 0.5735; 0.0204 0.5519 0.5633; 0.3923 0.9760 0.5398; 0.7526 0.0908 0.5279; 0.3157 0.6112 0.5221; 0.9956 0.2589 0.5049; 0.7200 0.6368 0.4951; 0.3998 0.2845 0.4779; 0.9629 0.8049 0.4721; 0.3231 0.9198 0.4602; 0.6950 0.3440 0.4367; 0.0528 0.4637 0.4265; 0.6186 0.9813 0.4202; 0.2967 0.6271 0.4006; 0.0169 0.0068 0.3925; 0.7080 0.6589 0.3745; 0.6251 0.2886 0.3547; 0.9973 0.7201 0.3326; 0.3678 0.8251 0.3237; 0.9124 0.3629 0.3164; 0.5970 0.9983 0.2880; 0.3209 0.3726 0.2829", "Zr": "0.5093 0.2017 0.7155; 0.0338 0.6516 0.7074; 0.4694 0.7511 0.6966; 0.9996 0.2027 0.6948; 0.8088 0.5774 0.6137; 0.3389 0.0229 0.6047; 0.7714 0.1287 0.5995; 0.3027 0.5766 0.5913; 0.1149 0.9499 0.5111; 0.6410 0.3964 0.5017; 0.0747 0.4992 0.4983; 0.6004 0.9458 0.4890; 0.4125 0.3193 0.4087; 0.9439 0.7672 0.4005; 0.3765 0.8729 0.3954; 0.9066 0.3182 0.3863; 0.7155 0.6936 0.3052; 0.2457 0.1451 0.3034; 0.6813 0.2445 0.2926; 0.2059 0.6946 0.2845"}}, "run_times": ["a crystal's r²SCAN+rVV10 relaxation in VASP, with steps from PET-MAD (12 atoms): 274 s on 16 vCPUs (AMD EPYC).", "a search of the faces with the learned potential PET-MAD, 5 runs (60 to 68 atoms): 151 to 422 s each on 16 vCPUs (AMD EPYC).", "a film's r²SCAN+rVV10 relaxation in VASP, with steps from PET-MAD, 8 runs (60 to 68 atoms): 602 to 1,505 s each on 16 vCPUs (AMD EPYC, Intel Xeon).", "relaxations with the learned potential PET-MAD, 3 runs (60 to 68 atoms): 35 to 57 s each on 8 vCPUs (AMD EPYC, Intel Xeon).", "a film's single points in VASP, in r²SCAN+rVV10, r²SCAN, PBEsol and the LDA, with Bader's charges by critic2, 2 runs (60 to 68 atoms): 1,070 to 1,135 s each on 16 vCPUs (AMD EPYC, Intel Xeon).", "a film's one-shot HSE06 single point in VASP, after one in r²SCAN+rVV10, 2 runs (60 to 68 atoms): 1,290 to 1,361 s each on 16 vCPUs (AMD EPYC, Intel Xeon).", "a crystal's single points in VASP, in r²SCAN+rVV10, r²SCAN, PBEsol and the LDA, with Bader's charges by critic2 (12 atoms): 253 s on 8 vCPUs (AMD EPYC).", "a crystal's one-shot HSE06 single point in VASP, after one in r²SCAN+rVV10, 2 runs (12 atoms): 197 to 276 s each on 8 vCPUs (AMD EPYC).", "a crystal's single points in VASP, in r²SCAN+rVV10, r²SCAN, PBEsol and the LDA, with Bader's charges by critic2 (12 atoms): 179 s on 16 vCPUs (AMD EPYC).", "a molecule's r²SCAN+rVV10 relaxation in VASP, and its single points in the other functionals, 2 runs (3 to 4 atoms): 344 to 457 s each on 16 vCPUs (AMD EPYC, Intel Xeon)."]}